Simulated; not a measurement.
{"material": "amorphous SiO₂/largely crystalline HfO₂ with an oxide layer of 75% Tb and 25% Sc", "family": "dipole layers between amorphous silica and largely crystalline hafnia", "design": {"dopant": "Sc", "codopant": "Tb", "share": 75}, "added_cations_1e14_per_cm2": {"Sc": 1.81, "Tb": 5.44}, "method": "Learned potentials made this structure. NEP89 quenched the two films, and PET-MAD relaxed them, and then, with every mass set to 25 u, melted the middle of the stack at 5000 K, held it at 3200 K for 4.5 ps, cooled it to 1400 K in 9 ps and then to 100 K, and relaxed it. r²SCAN in our DFT code at 500 eV (PAW, Γ point, dipole correction) then relaxed it for up to 12 steps, towards 0.12 eV/Å. Atoms tagged 0 stayed where the potentials put them, and those tagged 2 moved as one body. The undoped stacks' and crystalline oxides' values were calculated beforehand in our DFT code, with the same PAW files. A threshold shift is the vacuum step of a blank, which is the same stack with a layer of HfO₂, less this stack's. The learned potential is poor for open 4f shells, so it melted Y in place of Tb, and only the DFT relaxation tells the two apart. There Tb is trivalent, with its 4f electrons held in the core, so their levels are left out of the gap.", "check_against_measurements": "This method missed its check: for six elements, differences between mean shifts were 0.32 V off, where 0.25 was allowed and predicting no change gives 0.44. That supports a large change's direction, and not its size. The other quantities are unchecked. Measured with Sc alone, in other stacks: −0.05 V for a whole film of its oxide, with fixed charge taken out (Adachi et al., ECS Transactions 11(4), 157, 2007). No measured shift was compared for Tb.", "limits": "There is no silicon channel, gate metal or fixed charge, and the layer was put at the interface by hand. The potentials have no explicit long-range electrostatics. PET-MAD's energies favour large dipoles more than r²SCAN's do, so it probably exaggerates differences between layers. The slab's free faces can set its gap. The melt's height is fixed by an assumed volume for each oxide, which the added thickness mostly repeats.", "note": "This is one small glass. Its step scatters from glass to glass by 0.6 to 1.2 V, depending on the layer, so only the mean of many is a prediction. A state's shares are as our DFT code divides it among the atoms, and another division would give other shares.", "caution": "Some of these results are doubtful; see the notes after them.", "zero_of_the_shifts": "The blank only adds HfO₂ to HfO₂, which should shift nothing, yet its vacuum step lies 0.26 ± 0.05 V from that of the stack with no layer, for an unknown cause. So the zero of these shifts is unsure by about that much, and those from the blank were mostly more negative than the measured ones. This layer's mean shift is negative from the blank and positive from the stack with no layer, so the calculation doesn't show which way it moves a threshold.", "threshold_shift_of_all_cells_V": {"mean": -0.254, "standard_error": 0.078, "cells": 127, "mean_from_the_stack_with_no_layer": 0.014}, "r2SCAN": {"vacuum_step_hafnia_less_silica_eV": -1.246, "slab_gap_eV": 4.038, "highest_filled_state_shares": {"O": 0.94, "Si": 0.02, "Hf": 0.01, "Sc": 0.03, "Tb": 0.01}, "lowest_empty_state_shares": {"O": 0.39, "Si": 0.0, "Hf": 0.61, "Sc": 0.0, "Tb": 0.0}, "threshold_shift_V": -0.136, "largest_force_left_eV_per_angstrom": 0.589, "dopants": {"Sc": {"effective_coordination_number": 5.1, "oxygen_bond_angstrom": 2.07, "share_of_its_oxygens_on_Si": 0.4, "share_of_its_oxygens_on_Hf": 0.3}, "Tb": {"effective_coordination_number": 5.6, "oxygen_bond_angstrom": 2.29, "share_of_its_oxygens_on_Si": 0.5, "share_of_its_oxygens_on_Hf": 0.43}}, "Si_O_Si_bridges": 42, "oxygens_on_one_Si": 12, "O_O_bonds": 0}, "structure_from_the_learned_potentials": {"cell_angstrom": [10.5, 10.5, 29.0], "elements": "O O O O O O O O Si O Si O O O Si O Si O O Si O Si O O Si Si Si O O O Si O O O Si O Si O O O Si O O O O O O O O Si Si Si Si O Si O O O O Si O O Si O Si O Si O O O Si Si Hf O O Hf Hf O O O O Hf O O O O O Hf O Hf O O O O Hf O O Hf O Hf O Hf O O O O O O Hf O O O O Hf Hf Hf O Hf O O Hf O O O Hf O Hf O O O Hf Hf O O Hf O Hf O O O Hf O Hf O O O Sc Tb Tb O O O O O O O Sc O O O Tb Tb Tb Tb", "tags": "00101010110110110010100000011110010101010110100010100010111100111010101121212222121221211112112121121212221122221211212211212212212211211112121111111111111111111111", "positions_angstrom": [[5.346, 7.885, 5.448], [6.791, 5.822, 5.849], [8.531, 10.381, 10.326], [0.037, 2.566, 6.664], [6.877, 6.186, 18.073], [3.437, 4.273, 8.083], [7.92, 6.452, 15.391], [1.665, 0.792, 5.696], [3.788, 8.942, 11.374], [6.315, 3.688, 14.291], [1.586, 2.216, 6.458], [7.226, 4.797, 9.788], [0.358, 9.441, 10.073], [2.336, 8.826, 7.194], [7.22, 10.303, 9.37], [1.771, 3.372, 9.982], [7.77, 0.373, 6.297], [4.191, 5.452, 5.824], [5.664, 5.24, 11.825], [1.474, 7.513, 7.671], [7.555, 3.311, 11.976], [8.383, 5.905, 6.118], [7.542, 0.557, 7.892], [5.347, 9.317, 7.644], [9.937, 8.491, 5.908], [5.214, 8.133, 8.759], [2.143, 9.734, 5.833], [0.172, 4.256, 11.878], [4.915, 6.415, 14.423], [3.912, 0.054, 11.281], [10.003, 0.053, 10.973], [5.153, 6.782, 7.844], [8.458, 3.424, 7.983], [1.673, 2.406, 12.606], [2.932, 2.97, 8.898], [5.293, 2.136, 12.317], [5.375, 6.476, 6.246], [4.812, 9.107, 15.171], [8.534, 5.994, 7.743], [2.21, 8.474, 11.628], [9.028, 3.075, 6.485], [4.168, 4.157, 15.778], [9.857, 5.13, 9.701], [8.937, 9.77, 5.998], [0.176, 7.011, 11.438], [9.098, 7.178, 5.371], [3.725, 9.862, 5.392], [1.899, 6.135, 6.891], [6.143, 0.762, 10.122], [8.52, 4.809, 8.853], [4.372, 7.931, 14.198], [2.922, 4.879, 6.652], [5.168, 9.394, 6.016], [10.449, 7.977, 7.362], [6.758, 2.542, 13.189], [0.84, 8.941, 5.129], [6.666, 8.719, 9.446], [10.461, 1.619, 10.74], [10.336, 10.127, 12.509], [0.917, 2.841, 11.261], [6.382, 10.398, 5.583], [2.355, 1.893, 7.844], [1.061, 8.075, 10.518], [4.09, 2.326, 9.864], [7.123, 4.799, 11.42], [8.192, 1.866, 5.788], [4.873, 1.342, 10.909], [2.261, 3.598, 5.86], [1.628, 7.268, 9.256], [8.988, 4.465, 5.633], [9.886, 5.557, 11.258], [9.409, 6.01, 15.691], [3.911, 2.386, 23.446], [1.033, 9.722, 14.922], [2.622, 4.139, 23.816], [5.478, 7.704, 18.448], [1.246, 4.138, 22.346], [0.123, 9.388, 22.05], [7.903, 5.881, 21.855], [7.898, 9.383, 21.855], [10.327, 5.984, 14.293], [3.908, 9.386, 23.447], [10.07, 1.055, 16.618], [5.376, 5.887, 22.048], [5.062, 7.636, 23.867], [7.172, 4.112, 20.155], [2.649, 9.386, 21.863], [3.023, 2.672, 16.381], [1.479, 7.717, 20.145], [0.363, 4.181, 17.931], [4.3, 1.281, 17.002], [7.867, 7.635, 23.808], [6.685, 0.652, 20.193], [4.137, 8.23, 9.942], [1.245, 7.639, 22.348], [9.628, 9.299, 18.273], [2.617, 0.636, 23.818], [2.855, 9.415, 19.673], [1.643, 9.519, 18.044], [3.913, 5.886, 23.444], [9.209, 0.615, 19.906], [6.497, 4.138, 22.341], [4.041, 0.785, 19.748], [10.308, 7.639, 23.871], [5.064, 4.137, 23.869], [2.619, 7.639, 23.819], [2.471, 1.411, 15.04], [2.438, 5.096, 13.779], [9.156, 9.386, 23.439], [2.653, 5.89, 21.863], [0.126, 2.388, 22.05], [5.372, 9.388, 22.051], [3.942, 4.07, 19.401], [9.158, 2.387, 23.44], [5.567, 0.532, 18.374], [0.138, 0.593, 18.413], [5.059, 0.638, 23.871], [2.842, 2.442, 19.824], [7.866, 0.639, 23.804], [10.306, 0.637, 23.868], [0.138, 7.552, 18.564], [6.771, 9.364, 18.206], [7.869, 4.14, 23.817], [6.678, 7.636, 20.22], [6.489, 0.638, 22.339], [7.9, 2.395, 21.856], [8.15, 9.373, 19.726], [0.129, 5.889, 22.055], [10.311, 4.136, 23.87], [1.512, 0.626, 20.177], [1.243, 0.638, 22.346], [9.158, 5.885, 23.442], [7.056, 1.914, 17.877], [7.502, 1.413, 14.002], [6.492, 7.638, 22.338], [1.778, 5.904, 18.103], [2.897, 5.735, 19.756], [3.984, 7.49, 19.807], [9.187, 7.645, 20.02], [2.651, 2.384, 21.864], [7.962, 5.959, 19.724], [5.374, 2.388, 22.05], [7.981, 2.287, 19.66], [1.794, 2.378, 18.078], [4.486, 6.599, 17.119], [1.447, 4.082, 16.131], [0.721, 0.979, 13.996], [2.986, 9.89, 16.068], [2.757, 5.926, 15.912], [9.759, 5.61, 18.849], [4.574, 8.325, 12.615], [8.413, 5.759, 11.861], [4.241, 9.36, 18.089], [10.086, 2.54, 14.333], [2.735, 7.798, 14.594], [9.696, 2.759, 18.708], [0.736, 4.132, 14.015], [1.463, 4.138, 20.187], [10.37, 7.017, 16.572], [9.363, 4.471, 16.393], [6.145, 5.447, 16.032], [8.522, 2.216, 15.816], [4.392, 4.417, 13.32], [0.71, 8.091, 13.713]]}, "structure_after_r2SCAN": {"cell_angstrom": [10.5, 10.5, 29.0], "elements": "O O O O O O O O Si O Si O O O Si O Si O O Si O Si O O Si Si Si O O O Si O O O Si O Si O O O Si O O O O O O O O Si Si Si Si O Si O O O O Si O O Si O Si O Si O O O Si Si Hf O O Hf Hf O O O O Hf O O O O O Hf O Hf O O O O Hf O O Hf O Hf O Hf O O O O O O Hf O O O O Hf Hf Hf O Hf O O Hf O O O Hf O Hf O O O Hf Hf O O Hf O Hf O O O Hf O Hf O O O Sc Tb Tb O O O O O O O Sc O O O Tb Tb Tb Tb", "tags": "00101010110110110010100000011110010101010110100010100010111100111010101121212222121221211112112121121212221122221211212211212212212211211112121111111111111111111111", "positions_angstrom": [[5.346, 7.885, 5.448], [6.791, 5.822, 5.849], [8.529, 10.42, 10.34], [0.037, 2.566, 6.664], [6.818, 6.13, 17.814], [3.437, 4.273, 8.083], [7.724, 6.293, 15.134], [1.665, 0.792, 5.696], [3.742, 8.875, 11.348], [6.216, 3.566, 14.202], [1.586, 2.216, 6.458], [7.192, 4.784, 9.741], [0.331, 9.4, 10.066], [2.336, 8.826, 7.194], [7.224, 10.294, 9.366], [1.726, 3.399, 9.908], [7.77, 0.373, 6.297], [4.191, 5.452, 5.824], [5.559, 5.138, 11.784], [1.474, 7.513, 7.671], [7.444, 3.226, 11.876], [8.383, 5.905, 6.118], [7.542, 0.557, 7.892], [5.347, 9.317, 7.644], [9.937, 8.491, 5.908], [5.214, 8.133, 8.759], [2.143, 9.734, 5.833], [0.061, 4.181, 11.807], [4.798, 6.262, 14.336], [3.838, -0.014, 11.21], [10.006, -0.006, 11.013], [5.153, 6.782, 7.844], [8.458, 3.424, 7.983], [1.938, 2.703, 12.54], [2.932, 2.97, 8.898], [5.196, 2.025, 12.278], [5.375, 6.476, 6.246], [4.871, 8.939, 15.163], [8.534, 5.994, 7.743], [2.171, 8.39, 11.617], [9.028, 3.075, 6.485], [3.959, 3.965, 15.47], [9.847, 5.146, 9.684], [8.937, 9.77, 5.998], [0.093, 6.971, 11.409], [9.098, 7.178, 5.371], [3.725, 9.862, 5.392], [1.899, 6.135, 6.891], [6.105, 0.717, 10.091], [8.52, 4.809, 8.853], [4.389, 7.822, 14.14], [2.922, 4.879, 6.652], [5.168, 9.394, 6.016], [10.449, 7.977, 7.362], [6.657, 2.448, 13.084], [0.84, 8.941, 5.129], [6.667, 8.706, 9.449], [10.583, 1.532, 10.876], [10.256, 9.972, 12.535], [0.977, 2.857, 11.247], [6.382, 10.398, 5.583], [2.355, 1.893, 7.844], [1.007, 8.024, 10.51], [4.06, 2.308, 9.864], [7.026, 4.733, 11.363], [8.192, 1.866, 5.788], [4.814, 1.261, 10.859], [2.261, 3.598, 5.86], [1.612, 7.242, 9.251], [8.988, 4.465, 5.633], [9.797, 5.514, 11.254], [9.217, 5.897, 15.464], [3.767, 2.275, 23.182], [0.843, 9.443, 14.988], [2.478, 4.028, 23.552], [5.358, 7.584, 18.219], [1.101, 4.027, 22.082], [-0.021, 9.277, 21.786], [7.759, 5.77, 21.592], [7.753, 9.272, 21.591], [10.155, 5.835, 14.095], [3.764, 9.275, 23.183], [9.937, 0.88, 16.278], [5.232, 5.776, 21.784], [4.918, 7.525, 23.603], [7.039, 4.012, 19.882], [2.505, 9.275, 21.6], [2.832, 2.493, 16.139], [1.358, 7.593, 19.902], [0.237, 4.083, 17.747], [4.146, 1.168, 16.786], [7.723, 7.524, 23.544], [6.554, 0.554, 19.932], [4.119, 8.182, 9.922], [1.1, 7.528, 22.084], [9.47, 9.211, 18.006], [2.472, 0.525, 23.554], [2.716, 9.272, 19.461], [1.479, 9.356, 17.846], [3.769, 5.775, 23.18], [9.074, 0.519, 19.639], [6.352, 4.027, 22.077], [3.903, 0.677, 19.517], [10.164, 7.528, 23.607], [4.92, 4.026, 23.605], [2.475, 7.528, 23.556], [2.234, 1.171, 14.883], [2.282, 5.274, 13.605], [9.012, 9.275, 23.175], [2.509, 5.779, 21.599], [-0.018, 2.277, 21.786], [5.228, 9.277, 21.787], [3.778, 3.93, 19.107], [9.014, 2.276, 23.176], [5.422, 0.416, 18.129], [-0.006, 0.479, 18.167], [4.915, 0.526, 23.607], [2.688, 2.314, 19.571], [7.722, 0.528, 23.54], [10.162, 0.526, 23.604], [0.004, 7.476, 18.294], [6.628, 9.26, 17.961], [7.725, 4.028, 23.553], [6.552, 7.527, 19.964], [6.345, 0.527, 22.075], [7.756, 2.284, 21.592], [8.011, 9.28, 19.464], [-0.016, 5.778, 21.791], [10.166, 4.024, 23.606], [1.349, 0.505, 19.916], [1.099, 0.527, 22.082], [9.014, 5.774, 23.178], [6.884, 1.831, 17.637], [7.443, 1.325, 13.868], [6.348, 7.527, 22.074], [1.618, 5.853, 17.87], [2.792, 5.648, 19.468], [3.877, 7.385, 19.619], [9.069, 7.555, 19.764], [2.507, 2.273, 21.6], [7.85, 5.86, 19.476], [5.229, 2.277, 21.786], [7.833, 2.185, 19.401], [1.63, 2.184, 17.828], [4.333, 6.306, 17.101], [1.317, 3.979, 15.956], [0.354, 0.687, 14.254], [2.905, 9.714, 15.914], [2.668, 5.821, 15.747], [9.639, 5.49, 18.652], [4.57, 8.275, 12.568], [8.313, 5.686, 11.828], [4.094, 9.227, 17.896], [9.984, 2.479, 14.156], [2.749, 7.793, 14.532], [9.531, 2.604, 18.356], [0.696, 4.022, 13.865], [1.313, 4.009, 19.887], [10.157, 6.903, 16.36], [9.191, 4.388, 16.218], [6.032, 5.217, 15.854], [8.373, 2.228, 15.653], [4.13, 4.249, 13.129], [0.698, 7.863, 13.652]]}, "notes_on_the_results": {"known_limit": "Where our DFT code holds a lanthanide's 4f shell in the core, it uses pslibrary's PAW files with an added f projector. That projector was set by agreement with VASP, so a repeat in VASP isn't wholly independent. "}, "run_times": ["melt and quench of 2 cells with the learned potential PET-MAD, 64 runs (164 atoms): 1,965 to 4,419 s each on 4 vCPUs (AMD EPYC, Intel Xeon).", "r²SCAN relaxation in our DFT code, 128 runs (164 atoms): 109 to 863 s each on 16 vCPUs (AMD EPYC, Intel Xeon).", "HSE06 single point in our DFT code, 4 runs (164 atoms): 542 to 845 s each on 16 vCPUs (AMD EPYC, Intel Xeon)."]}